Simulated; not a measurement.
{"property": "XPS core-level shifts at a defect", "host": "hafnon, HfSiO₄", "formula": "HfSiO4", "space_group": "I4_1/amd", "defect": "La on a site of Hf next to P on a site of Si", "symbol": "La_Hf–P_Si(0)", "charge": 0, "series": ["Core-level shifts of P in hafnon, HfSiO₄", "Core-level shifts of the host's atoms around a guest on a site of Hf next to P on a site of Si in hafnon, HfSiO₄"], "method": "Every value is calculated by DFT, and not measured, in the plane-wave PAW program VASP 6.6.1. The cell has 180 sites, on a lattice from r²SCAN in our DFT code, with one mean-value k-point, a cutoff of 410 eV and the PAW files Hf_sv_GW, La, O, P_GW and Si_GW. The start is the lowest state of this charge in an earlier search of many sites, shapes and spins, in r²SCAN and HSE06. Its relaxation is in the meta-GGA r²SCAN, as a closed shell. That state's bonds, charges and core levels are used to choose at most three atoms, within 5.5 Å of the defect. On that structure, r²SCAN, the screened hybrid HSE06 and the GGA PBEsol give each one's binding energy as the difference of two total energies (ΔSCF), without and with a whole core hole. Its electron leaves the cell, the valence electrons relax, and the atoms and the other core electrons are held. The hole has no spin, and there is no spin–orbit coupling. Such an energy holds a constant of the PAW file, so only its shift is given, from a reference in the same supercell. Our own code aligns each cell with the perfect one by its far atoms' core levels, and takes out the potential of a charged defect's images, as Kumagai and Oba's point charges (Phys. Rev. B 89, 195205) in the crystal's calculated static permittivity. Bader charges are from critic2, with the smooth valence density summed in the whole density's basins, so they can differ from all-electron ones. The warm-ups start from neutral atoms' density, which in a charged cell draws a harmless warning from VASP's mixer (BRMIX).", "definitions": "A positive shift is to a higher binding energy. It's that between two peaks of one sample, with one Fermi level, in the limit of few defects. A defect that moves the Fermi level also moves all the peaks together, which isn't counted. A charged defect's own potential is counted, with no screening by free carriers or by a nearby defect of the other sign. The initial-state part is from the Kohn–Sham core level in the ground state, and the screening part is the rest, which is negative where the electrons screen the hole better than at the reference. The final state is the one that an SCF with a closed shell reached, and there are no satellites, widths or intensities. Few atoms lie beside a dilute defect, so a shift doesn't show that its peak could be seen. A small v is a vacancy.", "lab_check": "This method missed its lab check, whose mark was a mean miss of 25%. On 36 shifts of a host's atom with one or two known bonds changed, r²SCAN's mean miss was 0.63 eV, or 56% of the measured shifts' mean size (59% in HSE06 and 52% in PBEsol). Of the 34 that were measured at 0.3 eV or more, it gave 33 the right sign and 1 almost no shift, but it gave the smaller shift of Si–H in silicon the wrong sign. All are lines of O, C, Si, Ge or As, so no metal's line was checked, and none was measured at a lone defect in a bulk crystal. They are of the same bond at a surface, at an interface or in a film, where its strain, screening and charge differ. Our shift was too large in 13 of the 14 where our defect was charged (mostly O–H), and too small in 15 of the 22 where it was neutral. On 6 shifts between two forms of a guest, mostly in heavily doped or implanted samples, r²SCAN's mean miss was 2.55 eV (89%), with every sign right. Most of that miss is from two shifts in SiO₂ between forms of opposite charge, which it made about 2.5 times too large.", "known_error": "In our tests in r²SCAN, a cell about twice as large moved 35 shifts at 16 charged defects by a mean 0.02 eV (1.5% of their mean size) and at most 0.08, and 12 shifts at 6 neutral ones by a mean 0.04 eV (6%) and at most 0.15, at a deep defect in silicon. A cutoff of 600 eV with harder PAW files for the light elements moved 20 shifts by a mean 0.01 eV (0.7%). Like atoms' core levels in the perfect cells differ by up to 0.04 eV, and mostly by under 0.01, so a shift of under 0.1 eV means little. Searching 61 defects again, with three times the random moves, found a lower state at 7 of their 183 stable charges (4%).", "notes": ["La's own line isn't given, as charge that falls into its 4f shell splits that line.", "In our tests on a few gas molecules, the frozen core of this PAW file for P made P 2p shifts about 8% larger than all-electron ΔSCF's in PySCF."], "lines": [{"line": "P 2p", "atom": "P1", "which": "the defect's own P", "neighbours_in_r²SCAN": "4 O at 1.53 to 1.55 Å", "Bader_charge_in_r²SCAN_e": 3.76, "against": "the line of P_Si(+1) in the same crystal", "shift_eV": {"r²SCAN": -0.48, "HSE06": -0.49, "PBEsol": -0.47}, "agreement_between_methods": "The three methods agree on the sign. They span 0.02 eV, or 4% of their mean size.", "parts_in_r²SCAN_eV": {"initial_state": -0.51, "screening": 0.03}, "alignment_and_images_included_in_r²SCAN_eV": -0.2, "reference_sites_in_r²SCAN": [{"neighbours": "4 O at 1.54 Å", "Bader_charge_e": 3.75}]}, {"line": "O 1s", "atom": "O3", "which": "the O whose bonds the defect changes most, or one of several such, which is on or near a site of its own, 1.5 Å from the nearest part of the defect", "neighbours_in_r²SCAN": "1 P at 1.53 Å, 1 Hf at 2.24 Å and 1 La at 2.51 Å", "Bader_charge_in_r²SCAN_e": -1.5, "against": "the line of O in the perfect crystal", "shift_eV": {"r²SCAN": 0.87, "HSE06": 0.88, "PBEsol": 0.81}, "agreement_between_methods": "The three methods agree on the sign. They span 0.07 eV, or 8% of their mean size.", "parts_in_r²SCAN_eV": {"initial_state": 0.67, "screening": 0.2}, "alignment_and_images_included_in_r²SCAN_eV": 0.07, "reference_sites_in_r²SCAN": [{"neighbours": "1 Si at 1.62 Å and 2 Hf at 2.12 to 2.26 Å", "Bader_charge_e": -1.48}]}, {"line": "O 1s", "atom": "O5", "which": "of the O at and around the defect, the one with the largest initial-state shift, which is on or near a site of its own, 1.5 Å from the nearest part of the defect", "neighbours_in_r²SCAN": "1 P at 1.55 Å and 2 Hf at 2.20 to 2.30 Å", "Bader_charge_in_r²SCAN_e": -1.48, "against": "the line of O in the perfect crystal", "shift_eV": {"r²SCAN": 1.09, "HSE06": 1.1, "PBEsol": 1.03}, "agreement_between_methods": "The three methods agree on the sign. They span 0.07 eV, or 7% of their mean size.", "parts_in_r²SCAN_eV": {"initial_state": 0.91, "screening": 0.18}, "alignment_and_images_included_in_r²SCAN_eV": 0.07, "reference_sites_in_r²SCAN": [{"neighbours": "1 Si at 1.62 Å and 2 Hf at 2.12 to 2.26 Å", "Bader_charge_e": -1.48}]}], "structure_in_r²SCAN": {"shape": "One P lies on a 4-fold site of Si, with 4 O at 1.53 to 1.55 Å. One La lies on an 8-fold site of Hf, with 8 O at 2.31 to 2.51 Å. Those two atoms are 3.09 Å apart.", "largest_force_eV_per_Å": 0.03, "triplet_above_the_closed_shell_at_this_structure_and_k_point_eV": 6.03, "nearest_and_most_shifted_atoms": {"columns": "atom, x, y and z (Å from the defect's middle), Bader charge (e), and initial-state shift (eV; Hf 4f, O 1s, P 2p and Si 2p) from its own site in the perfect crystal, or for one of the defect's own atoms from its reference", "rows": ["P1 0.000 0.000 -1.544 +3.76 -0.51", "La2 0.000 0.000 1.545 +2.23 –", "O3 1.233 -0.001 -0.641 -1.50 +0.67", "O4 -1.232 0.001 -0.641 -1.50 +0.67", "O5 0.001 -1.187 -2.535 -1.48 +0.91", "O6 -0.001 1.187 -2.535 -1.48 +0.91", "O7 -0.006 2.273 1.149 -1.49 -0.51", "O8 2.286 0.008 1.856 -1.49 -0.44", "O9 0.006 -2.273 1.149 -1.49 -0.51", "O10 -2.286 -0.008 1.856 -1.49 -0.44", "O11 0.000 -1.294 3.615 -1.50 -0.36", "O12 0.000 1.294 3.615 -1.50 -0.36", "Hf13 0.000 0.000 -4.502 +2.73 +0.16", "Si14 0.000 0.000 4.581 +3.19 -0.27", "O15 -2.063 -0.003 -4.018 -1.48 +0.06", "O16 2.063 0.003 -4.019 -1.48 +0.06"]}, "references": {"P_Si(+1)": "One P lies on a 4-fold site of Si, with 4 O at 1.54 Å."}, "primitive_cell_Å": ["3.2906 3.2906 2.9854", "-3.2906 -3.2906 2.9854", "3.2906 -3.2906 -2.9854"], "supercell_matrix": [[3, 1, 1], [-1, 0, 2], [-2, -3, -2]], "nearest_image_Å": 13.7}, "run_times": ["r²SCAN relaxation in VASP, with core levels and a triplet's single point, 2 runs (180 atoms): 1,630 to 2,126 s each on 16 vCPUs (AMD EPYC, Intel Xeon).", "r²SCAN relaxation of the perfect cell in VASP, with core levels (180 atoms): 632 s on 16 vCPUs (AMD EPYC).", "r²SCAN single point in VASP, and its Bader charges in critic2, 3 runs (180 atoms): 310 to 593 s each on 16 vCPUs (AMD EPYC, Intel Xeon).", "r²SCAN single points without a core hole and with each, in VASP, from a semilocal warm-up, 3 runs (180 atoms): 942 to 1,814 s each on 16 vCPUs (AMD EPYC, Intel Xeon).", "HSE06 single point without a core hole, in VASP, from a semilocal warm-up, 3 runs (180 atoms): 2,347 to 2,858 s each on 16 vCPUs (AMD EPYC, Intel Xeon).", "HSE06 single point with a core hole, in VASP, from a semilocal warm-up, 5 runs (180 atoms): 2,060 to 3,400 s each on 16 vCPUs (AMD EPYC).", "PBEsol single points without a core hole and with each, in VASP, from a semilocal warm-up, 3 runs (180 atoms): 428 to 1,175 s each on 16 vCPUs (AMD EPYC).", "PBEsol single point without a core hole, in VASP, from a semilocal warm-up (180 atoms): 259 s on 16 vCPUs (AMD EPYC)."]}